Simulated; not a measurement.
{"formula": "YCuSnSeS2", "space_group": "Cmcm", "property": "orbital make-up of the electronic states", "method": {"name": "r²SCAN, with Löwdin's projections of the states", "program": "our DFT code", "known_error": "In our tests on 61 crystals, our DFT code and VASP agreed within 0.05 eV on a centre and 1 point on a share nine times in ten, but another choice of orbitals often changes a share by 10 to 60% of itself, and typically moves a centre by 0.1 eV, or by 0.3 for an early metal's d and 0.7 for a metal's p."}, "notes": ["Our DFT code projects the states on free atoms' orbitals, made orthogonal by Löwdin's method, and our own script averages over energy, so counts and shares are approximate.", "A shell's centre is the mean energy of the middle 80% of its filled states, over all its element's atoms, and its marks are the means around their 10% and 90% points. Its count includes its share of the bonds, so a formally empty shell has one too.", "Energies are from the valence-band top, and states are counted down to −12 eV, or −17 for Y 4d, Sn 5s, Sn 5p, Se 4p and S 3p. A shell may have gaps between its marks, so its centre is a mean and needn't be a level. Weight in a distant band can pull a mark far out, and the centre too.", "The shares of the highest filled and the lowest empty state are means over any states that are degenerate with them. Those within 0.3 eV can differ, since a flatter band nearby can outweigh that state.", "The rest of the states lies in shells that aren't named, such as most elements' outer s, or in no orbital, as between the atoms. Most metals' empty p shells aren't projected on, so their neighbours' counts and shares take in part of that weight.", "The d shell of Y is wide enough to take in part of the neighbours' states, so its weight in the filled states can be too high.", "These states are calculated without spin–orbit coupling, which would split Se 4p and Sn 5p.", "The remaining notes are on the crystal's structure and ground state.", "r²SCAN puts Cu's and Ag's filled d levels too high, so such a compound's gap is typically 0.6 to 1.1 eV too narrow, and can close."], "structure": {"cell": {"a": 3.921, "b": 13.015, "c": 10.552}, "sites": [["Y", "4a", 0, 0, 0], ["Cu", "4c", 0, 0.469, 0.25], ["Sn", "4c", 0, 0.7706, 0.25], ["Se", "4c", 0, 0.0882, 0.25], ["S", "8f", 0, 0.3652, 0.0737]], "relaxed_in": "r²SCAN", "starting_structure": "a calculated one from the Open Quantum Materials Database"}, "values": {"filled_shells": {"Y 4d": {"electrons_per_atom": 1.9, "centre_eV": null, "lower_mark_eV": null, "upper_mark_eV": -1.0}, "Cu 3d": {"electrons_per_atom": 9.7, "centre_eV": -2.15, "lower_mark_eV": -3.6, "upper_mark_eV": -0.8}, "Sn 5s": {"electrons_per_atom": 1.9, "centre_eV": -5.8, "lower_mark_eV": -8.1, "upper_mark_eV": -1.3}, "Sn 5p": {"electrons_per_atom": 1.5, "centre_eV": null, "lower_mark_eV": null, "upper_mark_eV": -1.6}, "Se 4p": {"electrons_per_atom": 4.7, "centre_eV": -2.94, "lower_mark_eV": -5.1, "upper_mark_eV": -0.6}, "S 3p": {"electrons_per_atom": 4.7, "centre_eV": -3.05, "lower_mark_eV": -5.1, "upper_mark_eV": -0.9}}, "shares_within_0.3_eV_of_the_valence_band_top_percent": {"Se 4p": 32, "Cu 3d": 28, "S 3p": 24, "Sn 5s": 9, "Y 4d": 3, "Sn 5p": 2, "the rest": 3}, "shares_within_0.3_eV_of_the_conduction_band_bottom_percent": {"Sn 5p": 47, "Y 4d": 26, "S 3p": 10, "Cu 3d": 4, "Se 4p": 2, "the rest": 11}, "shares_of_the_highest_filled_state_percent": {"Cu 3d": 30, "Se 4p": 28, "S 3p": 25, "Sn 5s": 13, "Sn 5p": 1, "the rest": 4}, "shares_of_the_lowest_empty_state_percent": {"Sn 5p": 46, "Y 4d": 29, "S 3p": 8, "Cu 3d": 3, "Se 4p": 1, "the rest": 12}}, "ground_state": {"method": "r²SCAN", "program": "our DFT code", "energy_above_hull_meV_per_atom": 81, "magnetic_order": "none"}, "notes_on_the_results": {"notes": ["Part of Y 4d lies far down, among the s bands, which pull its lower mark down to −12.1 eV, and can pull its centre too, which comes out at −3.92 eV, so neither is given as a value.", "Part of Sn 5p lies far down, among the s bands, which pull its lower mark down to −12.7 eV, and can pull its centre too, which comes out at −4.70 eV, so neither is given as a value."]}, "run_times": {"this_property": ["Our DFT code, r²SCAN single point with density of states (12 atoms, 147 k-points, 1,350-point k-mesh for the density of states): 33 s on 16 vCPUs (AMD EPYC)."]}}